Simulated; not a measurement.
{"kind": "a ferroelectric domain wall in a random alloy", "material": "Hf₀.₁₂₅Zr₀.₈₇₅O₂", "phase": "the polar orthorhombic phase (Pca2₁), with its long axis a, its polar and spacer layers of oxygen stacked along b, and its polar axis c. Its non-polar parent is taken as the cubic fluorite", "condition": "on its own relaxed lattice", "wall": "180° wall on (010), with the tetragonal pattern kept and the polar layers in register", "domains": "B is A under the operation (−a,b,−c) about a cation's site of the cubic fluorite. The tetragonal pattern is the oxygen columns' alternating shift along a.", "route": "As the wall moves, each oxygen stays within its own tetrahedron of cations.", "method": "Plane-wave PAW DFT at 0 K, with no applied field and no zero-point energy, in the DFT code, whose builds are named with the runs below. The main method is r²SCAN+rVV10, on whose forces the structures were relaxed. The periodic cell has 216 sites and two walls, and is 46 Å long. It holds one random arrangement (number 2), with the guests spread evenly over the planes, and its lattice is the single domain's, relaxed in the host's shape. The wall's energy is the mean of four walls, from two cells in which the domains have changed places, so that the alloy's local preference for either domain cancels. One wall was then put at four places, 5.1 Å apart, which climbing elastic bands join. The learned potential PET-MAD proposed starts and steps. It relaxed 6 shaken copies of each single domain, 11 of each place of the wall and several starting paths for each band, and DFT tried the lowest. A copy of a single domain in which a row had reversed wasn't counted, though in a rich alloy one can be lower. The values in r²SCAN, PBEsol, LDA and HSE06 are single points on the main method's structures, stretched as each one's lattice of the pure host is, which tend to agree better than separate relaxations would. At this wall the LDA can favour the form halfway through a step, where it usually has no point. So its barriers, which count from a band's ends, can lie far under its highest climbs, as they did by 21 to 69% in three alloys that are rich in Zr. In a rich alloy the pure host's stretch leaves the other methods under stress. The DFT code's energies are on a shifted 2×2×1 k-mesh, at a cutoff of 540 eV (510 in HSE06). Its search for lower electronic states was on for each of those points, which were closed shells, without spin. A band has a well, so the mean is of the highest climbs between images, which only the main method has.", "numerical_checks": "One arrangement in a small cell is only a sample. Along one series of AlScN the wall's energy strayed from a smooth trend by up to about 20%. Barriers hold only for the cell that is named, since in AlN eight lone defects' effects on one changed by 100% of their mean size, on average, in a cell of twice the area.", "series": ["The 180° wall on (010), with the tetragonal pattern kept and the polar layers in register, moving so that each oxygen stays within its own tetrahedron of cations, in HfO₂ alloyed with Zr, in arrangement 2, changing the share of its Hf that is replaced", "The 180° wall on (010), with the tetragonal pattern kept and the polar layers in register, moving so that each oxygen stays within its own tetrahedron of cations, in HfO₂ with about 88% of its Hf replaced, in arrangement 2, changing the guests"], "lab_check": "No measured wall energy, barrier or binding energy was found for HfO₂ or ZrO₂, so these values are unchecked. Of the first twelve 180° walls calculated in Hf₀.₅Zr₀.₅O₂, the main method's lowest is the one that is locally Pbca, which is the one that has been imaged (PMC8814215). That is a weak test, since earlier calculations agree. A preprint's line scans find more La at two of HfO₂'s walls than in the domains (arXiv:2603.15041), and our mark, set beforehand, was that La paired with a vacancy binds by over 0.05 eV at more than half of the walls. It does so at four of the six that were calculated, one of them by only 0.07 eV, and the other two give no binding, since the vacancy hops. That too is weak, as it tests only a sign, and our rule for telling a hop was settled after those runs.", "doubts": ["Some of these results are doubtful; see the notes after them."], "wall_energy_mJ_per_m2": {"r²SCAN+rVV10": 339, "r²SCAN": 311, "PBEsol": 321, "HSE06": 298}, "mean_barrier_of_the_three_steps_in_both_directions_mJ_per_m2": {"r²SCAN+rVV10": 21}, "frame": "The wall lies in the xy plane, with the domain A above it and B below, and a step moves it upwards, so that B grows. From the non-polar parent, A's cations are shifted against its anions towards +x, and B's towards −x, and at a 90° wall both towards +z as well. A row is a line of atoms along x.", "steps": [{"band": 1, "cations_beside_the_oxygens_that_move": {"Zr": 7, "Hf": 1}, "top_over_its_first_and_last_end_eV": {"r²SCAN+rVV10": [0.079, 0.039], "r²SCAN": [0.082, 0.048], "PBEsol": [0.075], "HSE06": [0.074, 0.057]}, "highest_climb_between_its_images_upwards_and_downwards_eV": {"r²SCAN+rVV10": [0.09, 0.06]}}, {"band": 2, "cations_beside_the_oxygens_that_move": {"Zr": 7, "Hf": 1}, "top_over_its_first_and_last_end_eV": {"r²SCAN+rVV10": [0.072, 0.043], "r²SCAN": [0.076, 0.051], "PBEsol": [0.069, 0.047], "HSE06": [0.074, 0.059]}, "highest_climb_between_its_images_upwards_and_downwards_eV": {"r²SCAN+rVV10": [0.08, 0.06]}}, {"band": 3, "cations_beside_the_oxygens_that_move": {"Zr": 7, "Hf": 1}, "barrier_upwards_and_downwards_eV": {"r²SCAN+rVV10": [0.04, 0.098], "r²SCAN": [0.047, 0.099], "PBEsol": [0.09], "HSE06": [0.056, 0.085]}}], "in_r²SCAN+rVV10": {"lattice_Å": {"a": 5.266, "b": 5.056, "c": 5.078}, "shift_between_the_domains_as_a_share_of_the_pure_host's": 0.997, "wall's_area_in_the_cell_Å2": 53.5, "pure_host's_wall_energy_mJ_per_m2": 420, "bonds_and_charges": {"about": "An ion's neighbours are the counter-ions within 1.27 times the mean of its three shortest bonds.", "in_a_single_domain": {"O": {"least_and_most_Bader_charge": [-1.36, -1.34]}, "Hf": {"ions_by_number_of_neighbours": {"7": 9}, "shortest_mean_longest_bond_Å": [2.029, 2.146, 2.238], "least_and_most_Bader_charge": [2.73, 2.73]}, "Zr": {"ions_by_number_of_neighbours": {"7": 63}, "shortest_mean_longest_bond_Å": [2.03, 2.16, 2.258], "least_and_most_Bader_charge": [2.69, 2.69]}}, "within_2.9_Å_of_the_walls": {"O": {"least_and_most_Bader_charge": [-1.37, -1.32]}, "Hf": {"ions_by_number_of_neighbours": {"7": 2}, "shortest_mean_longest_bond_Å": [2.023, 2.162, 2.398], "least_and_most_Bader_charge": [2.73, 2.73]}, "Zr": {"ions_by_number_of_neighbours": {"7": 14}, "shortest_mean_longest_bond_Å": [2.026, 2.178, 2.429], "least_and_most_Bader_charge": [2.69, 2.7]}}}}, "gap_on_the_k-mesh,_which_misses_Γ,_in_a_single_domain_and_with_the_walls_eV": {"r²SCAN+rVV10": [4.61, 4.46], "HSE06": [5.71, 5.55]}, "structure_in_r²SCAN+rVV10": {"about": "The atoms within 2.9 Å of the plane where the domains were joined, in Å.", "cell": [[5.078, 5.266, 0.0], [-5.078, 5.266, 0.0], [0.006, 0.021, 45.685]], "atoms": ["O 1.679 1.827 -2.799", "O -0.859 6.049 -2.803", "O 1.752 4.491 -2.278", "O 4.296 3.379 -2.268", "O 1.689 7.094 -2.788", "O -0.843 0.769 -2.824", "O -3.314 4.491 -2.269", "O -0.794 3.371 -2.271", "Zr 0.068 -0.077 -1.224", "Zr 2.600 2.704 -1.217", "Zr 0.072 5.186 -1.224", "Hf -2.480 2.725 -1.218", "O 1.266 1.143 0.006", "O -1.274 6.757 0.022", "O 1.268 3.704 0.013", "O 3.808 4.200 0.008", "O 1.270 6.415 0.000", "O -1.279 1.501 -0.007", "O -3.806 3.702 0.009", "O -1.276 4.196 -0.001", "Zr -0.076 2.713 1.237", "Zr -2.597 5.197 1.236", "Zr -0.061 7.980 1.239", "Zr 2.477 5.200 1.230", "O 0.870 1.852 2.818", "O -1.666 6.072 2.822", "O 0.780 4.523 2.282", "O 3.328 3.407 2.295", "O 0.880 7.123 2.825", "O -1.676 0.813 2.819", "O -4.301 4.526 2.277", "O -1.762 3.402 2.294"]}, "notes_on_the_results": {"doubts": ["As those two cells relaxed, 2 of their 36 rows moved by over a third of a reversal, so the walls aren't all flat.", "Band 1 passes a form that lies at least 11 meV below both its ends (12% of its height), which the values leave out.", "Band 2 passes a form that lies at least 10 meV below both its ends (12% of its height), which the values leave out."]}, "run_times": ["r²SCAN+rVV10 relaxation of the unit cell, with starts or steps proposed by the learned potential PET-MAD, and its Berry phases (12 atoms): 73 s on 8 vCPUs (AMD EPYC).", "r²SCAN+rVV10 relaxations and elastic bands of a clean wall in the DFT code, with starts or steps proposed by the learned potential PET-MAD (108 atoms): 2,751 s on 8 vCPUs (AMD EPYC).", "r²SCAN+rVV10 single points, with a search for lower electronic states (108 atoms): 905 s on 8 vCPUs (AMD EPYC).", "r²SCAN+rVV10 relaxations of the alloy's two single domains, in the DFT code, with starts or steps proposed by the learned potential PET-MAD (216 atoms): 346 s on 16 vCPUs (AMD EPYC).", "r²SCAN+rVV10 relaxations of the alloy with the wall at one place, in the DFT code, with starts or steps proposed by the learned potential PET-MAD, 5 runs (216 atoms): 727 to 2,214 s each on 16 vCPUs (AMD EPYC, Intel Xeon).", "r²SCAN+rVV10 elastic bands of one step of the wall, in the DFT code, with starts or steps proposed by the learned potential PET-MAD, 3 runs (216 atoms): 1,802 to 2,455 s each on 16 vCPUs (Intel Xeon).", "r²SCAN+rVV10 single points, with a search for lower electronic states (216 atoms): 3,468 s on 16 vCPUs (Intel Xeon).", "r²SCAN relaxation of the unit cell, with starts or steps proposed by the learned potential PET-MAD, and its Berry phases (12 atoms): 61 s on 8 vCPUs (AMD EPYC).", "r²SCAN single points, with a search for lower electronic states (216 atoms): 3,405 s on 16 vCPUs (Intel Xeon).", "PBEsol relaxation of the unit cell, with starts or steps proposed by the learned potential PET-MAD, and its Berry phases (12 atoms): 63 s on 8 vCPUs (AMD EPYC).", "PBEsol single points, with a search for lower electronic states (216 atoms): 1,076 s on 16 vCPUs (AMD EPYC 9755).", "LDA relaxation of the unit cell, with starts or steps proposed by the learned potential PET-MAD, and its Berry phases (12 atoms): 55 s on 8 vCPUs (AMD EPYC).", "LDA single points, with a search for lower electronic states (216 atoms): 917 s on 16 vCPUs (Intel Xeon).", "HSE06 relaxation of the unit cell, with starts or steps proposed by the learned potential PET-MAD (12 atoms): 63 s on 8 vCPUs (AMD EPYC).", "HSE06 single points, with a search for lower electronic states (216 atoms): 13,903 s on 32 vCPUs (Intel Xeon)."]}